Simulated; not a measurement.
{"formula": "YGa3", "space_group": "P6_3/mmc", "property": "optical response and colour of a metal", "method": {"name": "r²SCAN", "program": "dft", "known_error": "In our tests on 21 metals, its reflectance near 633 nm missed the measured one by 4 percentage points in the median, but by 19 to 28 in copper, TiN and AuAl₂, and in an earlier test by 38 in VN."}, "notes": ["The spectrum is that of independent particles, without local fields or spin–orbit coupling. The free electrons' damping isn't calculated, but taken as 0.1 eV. The transitions between bands are smeared by 0.1 eV, and their lifetimes, which would smooth peaks and dips, are left out.", "A reflectance is a flat surface's at normal incidence, and the colour is that of its mirror reflection in daylight. They and ε are means over polarisations. The film is free-standing and has that mean ε, and the sunlight is AM1.5G. The sphere is far smaller than the wavelength, and a value for a range is a mean over photon energy.", "The lowest plasmon is taken as the first energy at which ε₁ rises through zero with an ε₂ under 2, or under 5 if that zero is sharp. The strongest peak of energy loss can lie far higher. Over 8 eV ε₁ often grazes zero, so the plasmon can be many eV wide, and another zero could have counted. Its energy hasn't been tested against measurement."], "structure": {"cell": {"a": 6.282, "c": 4.488}, "sites": [["Y", "2c", "1/3", "2/3", 0.25], ["Ga", "6h", 0.8553, 0.7106, 0.25]], "relaxed_in": "r²SCAN", "starting_structure": "a calculated one from the Materials Project"}, "values": {"unscreened_plasma_energy_of_free_electrons_eV": 4.6, "least_unscreened_plasma_energy_over_polarisations_eV": 3.57, "polarisation_of_plasmon_and_onset": "along c", "lowest_plasmon_eV": 14.18, "interband_onset_eV": null, "reflectance_percent": {"450 nm": 67, "550 nm": 68, "633 nm": 67, "650 nm": 66}, "permittivity_at_633_nm": {"ε1": -7.4, "ε2": 41}, "interband_ε2": {"0.5 eV": 62, "0.75 eV": 32, "1 eV": 35, "1.25 eV": 42, "1.5 eV": 46, "2 eV": 39, "3 eV": 17, "5 eV": 8.9}, "plasmonic_quality_−ε1/ε2_at_633_nm": 0.18, "colour_CIELAB": {"L*": 86, "a*": -1, "b*": 1, "C*": 1}, "sunlight_absorbed_by_an_opaque_piece_percent": 34, "daylight_through_a_10_nm_film_percent": 11, "width_of_hyperbolic_range_eV": 0.0, "absorption_of_a_small_sphere_in_water_um2_per_um3": {"400 to 700 nm": 9.4, "700 to 1350 nm": 2.9}, "mean_interband_ε2_from_800_to_2500_nm": 40}, "ground_state": {"method": "r²SCAN", "program": "dft", "energy_above_hull_meV_per_atom": 8, "magnetic_order": "none"}, "notes_on_the_results": {"notes": ["The free electrons' plasma energy is 4.60 eV (3.6 across c and 6.2 along c). The plasmon is given for light polarised along c, where the crystal conducts best. That polarisation's ε₁ first rises through zero at 1.18 eV, but with an ε₂ of 31 that is too damped to count as a plasmon. The lowest zero that is sharp, or has little loss, is the plasmon at 14.18 eV.", "Up to 8 eV, the mean ε₂ of the transitions between bands has a local peak of 50 at 1.6 eV. For light polarised along c, the ε₂ of the transitions between bands is already over 1 at 0.3 eV, the lowest energy that is looked at, so no onset is given. A clear window, in which it stays under 1 just above the plasmon, is looked for only where the plasmon lies under 5 eV.", "At 633 nm, by axis, ε is −1.3 + 35i across c and −19 + 52i along c. Depending on the polarisation, it reflects 63% across c and 74% along c, a contrast of 11 points.", "The absorption of a small sphere of it in water has no strong, clear peak between 0.5 and 5 eV, but rises to 54 μm² per μm³ by 5 eV. The sphere's plasmon needs ε₁ near −3.5 and a small ε₂.", "From 0.55 eV to 1.17 eV, ε₁ is negative for one polarisation and positive for another. But to count as hyperbolic it has to be larger in size than ε₂ in both, and no such range is 0.05 eV wide. Within that stretch it comes nearest at 0.90 eV, where ε is 25 + 35i across c and −26 + 34i along c."]}, "run_times": {"this_property": ["r²SCAN single point with independent-particle optics (8 atoms, 490 k-points, 106 bands, k·p interpolation between the k-points): 83 s on 4 vCPUs (Intel Xeon)."]}}